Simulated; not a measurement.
{"molecule": "TiPhCl3", "what": "How trichloro(phenyl)titanium ionises, takes up an electron and breaks into ions, in the gas", "formula": "C6H5Cl3Ti", "ligands": {"Ph": "phenyl"}, "about": "Each species is calculated as one molecule in vacuum, in its lowest form found. Molecules are chosen to fill series, and some have never been made.", "series": ["The ions of MPhCl3, in the gas", "The ions of TiCl3X, in the gas", "Ions by the loss of Ph from MPhCl3, in the gas", "Ions by the loss of X from TiCl3X, in the gas", "Ions by the loss of Cl from MPhCl3, in the gas", "Ions by the loss of Cl from TiCl3X, in the gas"], "method": {"program": "PySCF 2.15.1, with density fitting. Our own code converges most of its orbitals, by direct minimisation, moves the atoms, and does some of its sums in a faster order.", "structures": "Relaxed in ωB97X-D3(BJ) and def2-TZVP (def2-SVP on C and H past 12 atoms), with core potentials beyond Kr, and with diffuse s and p functions for an anion. Differences of its forces gave the harmonic vibrations. Hirshfeld's charges and spins rest on spherical, spin-restricted Hartree–Fock atoms in their ground configurations, with fractional fillings.", "search": "A neutral's shapes, conformers and spins were searched with the learned potential OrbMol-v2, and then with DFT. Each ion was relaxed in its likely spins, first in def2-SVP, from the neutral's structure, from forms that the potential proposed and, with up to 8 atoms, from stretched and bent ones. It's the lowest form that any start reached, even if its bonds changed. Other isomers weren't searched for, and may lie lower.", "energies": "Differences of single points on those structures, with all electrons and scalar relativity (X2C), in x2c-TZVPPall with diffuse s, p and d functions (on H, x2c-TZVPall with a diffuse s). Each electronic state is the lowest found in ωB97X-D3(BJ), and the other methods start from it. Open shells are unrestricted, and so is a singlet where that was found to lower it. The main method is ωB97M-V, whose VV10 term is added after convergence, and B2GP-PLYP is a double hybrid. Each species has the spin that is lowest in ωB97M-V, unless all three other functionals put another lower. PBE0, and r²SCAN more so, tend to spread a hole or an extra electron too widely, which makes such ions too stable. An anion counts only if it holds its electron, in ωB97M-V and at its own structure, since the energy of one that doesn't depends on the basis.", "shared_terms": "Every method's value includes the same spin–orbit shift, from two-component X2C with Boettger's screening, in a split-valence basis, with 30% exact and 70% non-collinear Slater exchange, whose spin part is scaled where a transition metal's spin would otherwise change. In tests that scaling itself lowered a state by up to 0.14 eV (2% of an ionisation energy), and which states had it isn't recorded. The shift can also miss much of a degenerate level's lowering, which matters most in small radicals of heavy metals. Adiabatic values and thresholds are for 0 K, with the same unscaled zero-point energies. Vertical ones have none. An affinity is positive where the anion lies below the neutral.", "neutrals_whose_search_was_refined_in_PBE0-D3(BJ)_in_dft": ["TiPhCl3", "TiCl3", "Ph"]}, "checks_against_measurements": ["On 24 measured vertical ionisation energies of transition metals' compounds (d⁰ and d¹⁰ halides and oxides, metallocenes and two carbonyls), ωB97M-V is off by a mean of 0.22 eV (2.3%), which passes the limit of 5% that was set beforehand, as do its trends. It had no case like this one, so this counts as unchecked.", "On 23 measured adiabatic ionisation energies of transition metals' compounds (small oxides, carbonyls, Cp compounds and three monofluorides), ωB97M-V is off by a mean of 0.22 eV (2.9%), which passes the limit of 5% that was set beforehand, as do its trends. It had no case like this one, so this counts as unchecked.", "On 36 measured adiabatic electron affinities of transition metals' compounds (mostly oxides and carbonyls, with only two halides), ωB97M-V is off by a mean of 0.20 eV (9.8%), which passes the limit of 12% that was set beforehand, as do its trends. It had no case like this one, so this counts as unchecked.", "On 14 measured vertical detachment energies (two thirds of them of metal halides' closed-shell anions), ωB97M-V is off by a mean of 0.13 eV (2.7%), but that is too few to judge. It gave no value for 1 more. Its mean signed error is -2.0%, and its largest is 0.22 eV. Its differences between related molecules are 17% off, and 5 of the 5 that are clearly not zero have the right sign. The other methods' mean errors are PBE0-D3(BJ) 11.1% on 14, r²SCAN-D4 15.0% on 14, B2GP-PLYP-D3(BJ) 5.4% on 14, CCSD(T) 1.2% on 14.", "On 16 measured thresholds of dissociative ionisation (of halomethanes, three hydrides and three carbonyls), ωB97M-V is off by a mean of 0.25 eV (2.1%), which passes the limit of 3% that was set beforehand, as do its trends. It had no case like this one, so this counts as unchecked.", "Vertical affinities and the other thresholds have no check of their own."], "check_of_the_search": "120 of these molecules, of up to 25 atoms, were drawn at random and calculated again from other starts, with twice the search. Of 63 main-group ones, 59 kept their ionisation energies and adiabatic affinity within 0.05 eV (about 0.5% of an ionisation energy), and in 1 a value changed by over 0.2 eV or only one search found the ion. Of 57 with a transition metal, 54 kept their ionisation energies and adiabatic affinity within 0.05 eV (about 0.5% of an ionisation energy), and in none a value changed by over 0.2 eV or only one search found the ion.", "check_in_a_second_code": "Psi4 1.11 repeated ωB97M-V's single points for 56 small molecules drawn at random, from its own first guess and with no search for the electronic state. Of 99 adiabatic ionisation energies and affinities, 88 agree within 0.02 eV (about 0.2% of an ionisation energy, or 1% of an affinity), and 9 differ by over 0.1 eV. In 8 of those Psi4's total energies are the higher, as they would be if it stopped in a higher state. The median difference is 0.3 meV. ", "doubts": ["For 53 smaller compounds of Ti(IV), ωB97M-V's adiabatic affinities were a median 0.24 eV (14%) above CCSD(T)'s, its covalent bond energies 0.31 eV (8%) below, and its thresholds of attachment 0.37 eV (15%) below. The double hybrid's medians were within about 0.1 eV.", "Some of these results are doubtful; see the notes after them."], "ionisation": {"vertical_ionisation_energy": {"eV": {"ωB97M-V": 9.49, "PBE0-D3(BJ)": 9.41, "r²SCAN-D4": 9.31, "B2GP-PLYP-D3(BJ)": 9.53}, "agreement": "They agree on its sign, and span 0.22 eV (2% of ωB97M-V's).", "of_which_eV": {"spin–orbit": 0.0}}, "adiabatic_ionisation_energy": {"eV": {"ωB97M-V": 9.12, "PBE0-D3(BJ)": 8.99, "r²SCAN-D4": 8.86, "B2GP-PLYP-D3(BJ)": 9.11}, "agreement": "They agree on its sign, and span 0.26 eV (3% of ωB97M-V's).", "of_which_eV": {"zero-point": -0.05, "spin–orbit": 0.0}}, "the_ion's_relaxation_from_the_neutral's_structure_in_ωB97M-V_eV": -0.32, "the_orbital_that_is_emptied_in_ωB97M-V": {"percent_on": {"C 2p": 90, "Cl 3p": 6}, "rms_radius_Å": 2.0, "without_that_electron_it_is_a": "doublet"}}, "attachment": {"vertical_electron_affinity": {"eV": {"ωB97M-V": 2.14, "PBE0-D3(BJ)": 1.99, "r²SCAN-D4": 1.73, "B2GP-PLYP-D3(BJ)": 1.74}, "agreement": "They agree on its sign, and span 0.41 eV (19% of ωB97M-V's).", "of_which_eV": {"spin–orbit": 0.0}}, "adiabatic_electron_affinity": {"eV": {"ωB97M-V": 2.66, "PBE0-D3(BJ)": 2.43, "r²SCAN-D4": 2.13, "B2GP-PLYP-D3(BJ)": 2.23}, "agreement": "They agree on its sign, and span 0.53 eV (20% of ωB97M-V's).", "of_which_eV": {"zero-point": 0.05, "spin–orbit": 0.0}}, "anion's_vertical_detachment_energy": {"eV": {"ωB97M-V": 3.04, "PBE0-D3(BJ)": 2.8, "r²SCAN-D4": 2.42, "B2GP-PLYP-D3(BJ)": 2.57}, "agreement": "They agree on its sign, and span 0.62 eV (20% of ωB97M-V's).", "of_which_eV": {"spin–orbit": 0.0}}, "the_ion's_relaxation_from_the_neutral's_structure_in_ωB97M-V_eV": -0.47, "the_extra_electron's_orbital_in_the_relaxed_anion_in_ωB97M-V": {"percent_on": {"Ti 3d": 76, "Cl 3p": 11, "C 2p": 6, "beyond the free atoms' filled and partly filled shells": 6}, "rms_radius_Å": 1.5, "without_that_electron_it_is_a": "singlet"}}, "breaking": {"a_threshold_is": "The least energy that an electron has to bring, for two parts at rest in their lowest forms. An ion can appear later than that, since no barrier or rate of breaking is calculated, and attachment happens only at the molecule's resonances, which aren't calculated either. A negative threshold means that the step gives out energy. To break a bond into neutrals or an ion pair, an electron usually has to excite the molecule first, which can take several eV more than the energy given. Only the breaks that are listed were calculated, and another, such as one within a ligand or the loss of H2 or HX, may need less.", "breaks": [{"parts": [{"species": "TiCl3", "name": "titanium trichloride", "spins": {"TiCl3": "doublet", "TiCl3⁺": "singlet", "TiCl3⁻": "triplet"}, "in_ωB97M-V_eV": {"adiabatic ionisation energy": 9.18, "adiabatic electron affinity": 2.18}}, {"species": "Ph", "name": "phenyl radical", "spins": {"Ph": "doublet", "Ph⁺": "singlet", "Ph⁻": "singlet"}, "in_ωB97M-V_eV": {"adiabatic ionisation energy": 8.08, "adiabatic electron affinity": 1.12}}], "thresholds": [{"bond dissociation energy at 0 K": "TiPhCl3 → TiCl3 + Ph", "eV": {"ωB97M-V": 2.49, "PBE0-D3(BJ)": 2.57, "r²SCAN-D4": 2.71, "B2GP-PLYP-D3(BJ)": 2.93}, "agreement": "They agree on its sign, and span 0.44 eV (18% of ωB97M-V's).", "of_which_eV": {"zero-point": -0.1, "spin–orbit": 0.0}}, {"dissociative ionisation": "e⁻ + TiPhCl3 → TiCl3⁺ + Ph + 2 e⁻", "eV": {"ωB97M-V": 11.67, "PBE0-D3(BJ)": 11.55, "r²SCAN-D4": 11.38, "B2GP-PLYP-D3(BJ)": 11.69}, "agreement": "They agree on its sign, and span 0.31 eV (3% of ωB97M-V's).", "of_which_eV": {"zero-point": -0.07, "spin–orbit": 0.0}, "dissociation_energy_of_TiPhCl3⁺_into_these_in_ωB97M-V_eV": 2.55}, {"dissociative ionisation": "e⁻ + TiPhCl3 → TiCl3 + Ph⁺ + 2 e⁻", "eV": {"ωB97M-V": 10.57, "PBE0-D3(BJ)": 10.82, "r²SCAN-D4": 10.95, "B2GP-PLYP-D3(BJ)": 11.09}, "agreement": "They agree on its sign, and span 0.52 eV (5% of ωB97M-V's).", "of_which_eV": {"zero-point": -0.15, "spin–orbit": 0.0}, "dissociation_energy_of_TiPhCl3⁺_into_these_in_ωB97M-V_eV": 1.46}, {"dissociative attachment": "e⁻ + TiPhCl3 → TiCl3⁻ + Ph", "eV": {"ωB97M-V": 0.31, "PBE0-D3(BJ)": 0.54, "r²SCAN-D4": 0.87, "B2GP-PLYP-D3(BJ)": 0.93}, "agreement": "They agree on its sign, and span 0.62 eV (200% of ωB97M-V's).", "of_which_eV": {"zero-point": -0.12, "spin–orbit": 0.0}, "dissociation_energy_of_TiPhCl3⁻_into_these_in_ωB97M-V_eV": 2.97}, {"dissociative attachment": "e⁻ + TiPhCl3 → TiCl3 + Ph⁻", "eV": {"ωB97M-V": 1.37, "PBE0-D3(BJ)": 1.66, "r²SCAN-D4": 1.86, "B2GP-PLYP-D3(BJ)": 1.87}, "agreement": "They agree on its sign, and span 0.50 eV (36% of ωB97M-V's).", "of_which_eV": {"zero-point": -0.16, "spin–orbit": 0.0}, "dissociation_energy_of_TiPhCl3⁻_into_these_in_ωB97M-V_eV": 4.03}, {"ion pair": "e⁻ + TiPhCl3 → TiCl3⁻ + Ph⁺ + e⁻", "eV": {"ωB97M-V": 8.39, "PBE0-D3(BJ)": 8.79, "r²SCAN-D4": 9.11, "B2GP-PLYP-D3(BJ)": 9.09}, "agreement": "They agree on its sign, and span 0.72 eV (9% of ωB97M-V's).", "of_which_eV": {"zero-point": -0.18, "spin–orbit": 0.0}}]}, {"parts": [{"species": "TiPhCl2", "name": "dichloro(phenyl)titanium", "spins": {"TiPhCl2": "doublet", "TiPhCl2⁺": "singlet", "TiPhCl2⁻": "triplet"}, "in_ωB97M-V_eV": {"adiabatic ionisation energy, to TiPhCl2⁺ (rearranged)": 7.7, "adiabatic electron affinity": 1.87}, "notes": ["TiPhCl2⁺ has 1 new Ti–C contact at a bonding distance (2.28 Å) and 1 new Ti–H contact at a bonding distance (2.12 Å).", "In the search's def2-SVP, the lowest form with the neutral's bonds is a singlet 0.2 eV higher, which may not be a minimum."]}, {"species": "Cl", "name": "chlorine atom", "spins": {"Cl": "doublet", "Cl⁺": "triplet", "Cl⁻": "singlet"}, "in_ωB97M-V_eV": {"adiabatic ionisation energy": 12.99, "adiabatic electron affinity": 3.59}}], "thresholds": [{"bond dissociation energy at 0 K": "TiPhCl3 → TiPhCl2 + Cl", "eV": {"ωB97M-V": 3.97, "PBE0-D3(BJ)": 4.12, "r²SCAN-D4": 4.45, "B2GP-PLYP-D3(BJ)": 4.32}, "agreement": "They agree on its sign, and span 0.48 eV (12% of ωB97M-V's).", "of_which_eV": {"zero-point": -0.06, "spin–orbit": -0.04}}, {"dissociative ionisation": "e⁻ + TiPhCl3 → TiPhCl2⁺ (rearranged) + Cl + 2 e⁻", "eV": {"ωB97M-V": 11.67, "PBE0-D3(BJ)": 11.63, "r²SCAN-D4": 11.68, "B2GP-PLYP-D3(BJ)": 11.67}, "agreement": "They agree on its sign, and span 0.05 eV (0% of ωB97M-V's).", "of_which_eV": {"zero-point": -0.05, "spin–orbit": -0.04}, "dissociation_energy_of_TiPhCl3⁺_into_these_in_ωB97M-V_eV": 2.56}, {"dissociative ionisation": "e⁻ + TiPhCl3 → TiPhCl2 + Cl⁺ + 2 e⁻", "eV": {"ωB97M-V": 16.96, "PBE0-D3(BJ)": 17.09, "r²SCAN-D4": 17.48, "B2GP-PLYP-D3(BJ)": 17.21}, "agreement": "They agree on its sign, and span 0.52 eV (3% of ωB97M-V's).", "of_which_eV": {"zero-point": -0.06, "spin–orbit": -0.01}, "dissociation_energy_of_TiPhCl3⁺_into_these_in_ωB97M-V_eV": 7.84}, {"dissociative attachment": "e⁻ + TiPhCl3 → TiPhCl2⁻ + Cl", "eV": {"ωB97M-V": 2.1, "PBE0-D3(BJ)": 2.35, "r²SCAN-D4": 2.79, "B2GP-PLYP-D3(BJ)": 2.65}, "agreement": "They agree on its sign, and span 0.69 eV (33% of ωB97M-V's).", "of_which_eV": {"zero-point": -0.1, "spin–orbit": -0.04}, "dissociation_energy_of_TiPhCl3⁻_into_these_in_ωB97M-V_eV": 4.76}, {"dissociative attachment": "e⁻ + TiPhCl3 → TiPhCl2 + Cl⁻", "eV": {"ωB97M-V": 0.39, "PBE0-D3(BJ)": 0.6, "r²SCAN-D4": 0.88, "B2GP-PLYP-D3(BJ)": 0.82}, "agreement": "They agree on its sign, and span 0.49 eV (126% of ωB97M-V's).", "of_which_eV": {"zero-point": -0.06, "spin–orbit": 0.0}, "dissociation_energy_of_TiPhCl3⁻_into_these_in_ωB97M-V_eV": 3.05}, {"ion pair": "e⁻ + TiPhCl3 → TiPhCl2⁺ (rearranged) + Cl⁻ + e⁻", "eV": {"ωB97M-V": 8.09, "PBE0-D3(BJ)": 8.11, "r²SCAN-D4": 8.11, "B2GP-PLYP-D3(BJ)": 8.16}, "agreement": "They agree on its sign, and span 0.07 eV (1% of ωB97M-V's).", "of_which_eV": {"zero-point": -0.05, "spin–orbit": 0.0}}]}], "notes": ["In ωB97M-V the lowest dissociative ionisation here is e⁻ + TiPhCl3 → TiCl3 + Ph⁺ + 2 e⁻, at 10.57 eV. It's the lowest in the other methods too.", "In ωB97M-V the lowest dissociative attachment here is e⁻ + TiPhCl3 → TiCl3⁻ + Ph, at 0.31 eV. Another is lower in B2GP-PLYP-D3(BJ)."]}, "structures": [{"species": "TiPhCl3", "spin": "singlet", "in_ωB97X-D3(BJ)": {"parts": [{"part": "Ti", "count": 1, "Hirshfeld_charge_e": 0.43}, {"part": "Ph", "count": 1, "distances_Å": {"Ti–C": 2.006}, "Hirshfeld_charge_e": -0.01}, {"part": "Cl", "count": 3, "distances_Å": {"Ti–Cl": 2.175}, "Hirshfeld_charge_e": -0.13}], "angles_degrees": {"C–Ti–Cl": [106], "Cl–Ti–Cl": [112, 113]}, "zero_point_energy_eV": 2.598, "atoms_Å": "Ti 0.000 0.000 0.000; C 2.434 1.232 0.985; C 3.533 1.463 1.812; C 3.727 0.669 2.946; C 2.826 -0.353 3.256; C 1.725 -0.588 2.431; C 1.523 0.205 1.289; H 2.291 1.860 0.098; H 4.240 2.262 1.573; H 4.589 0.850 3.595; H 2.983 -0.971 4.144; H 1.023 -1.390 2.678; Cl -1.212 -1.649 0.736; Cl -1.066 1.897 0.016; Cl 0.897 -0.422 -1.937"}}, {"species": "TiPhCl3⁺", "spin": "doublet", "⟨S²⟩_in_ωB97M-V": 0.77, "starts_relaxed": {"by the learned potential": 20, "by DFT": 2}, "in_ωB97X-D3(BJ)": {"parts": [{"part": "Ti", "count": 1, "Hirshfeld_charge_e": 0.48, "Hirshfeld_spin": 0.04}, {"part": "Ph", "count": 1, "distances_Å": {"Ti–C": 2.139}, "Hirshfeld_charge_e": 0.63, "Hirshfeld_spin": 0.92}, {"part": "Cl", "count": 3, "distances_Å": {"Ti–Cl": 2.134}, "Hirshfeld_charge_e": -0.04, "Hirshfeld_spin": 0.03}], "angles_degrees": {"C–Ti–Cl": [101, 104], "Cl–Ti–Cl": [115]}, "zero_point_energy_eV": 2.547, "atoms_Å": "Ti 0.000 0.000 0.000; C 1.182 1.833 -2.129; C 1.641 1.743 -3.431; C 2.597 0.757 -3.765; C 3.096 -0.153 -2.806; C 2.648 -0.077 -1.499; C 1.557 0.796 -1.231; H 0.481 2.617 -1.830; H 1.293 2.450 -4.189; H 3.009 0.739 -4.779; H 3.855 -0.887 -3.087; H 3.054 -0.732 -0.723; Cl -1.007 -1.290 -1.370; Cl 1.047 -0.992 1.571; Cl -1.112 1.714 0.611"}}, {"species": "TiPhCl3⁻", "spin": "doublet", "⟨S²⟩_in_ωB97M-V": 0.75, "starts_relaxed": {"by the learned potential": 20, "by DFT": 2}, "in_ωB97X-D3(BJ)": {"parts": [{"part": "Ti", "count": 1, "Hirshfeld_charge_e": 0.32, "Hirshfeld_spin": 0.89}, {"part": "Ph", "count": 1, "distances_Å": {"Ti–C": 2.109}, "Hirshfeld_charge_e": -0.38, "Hirshfeld_spin": 0.04}, {"part": "Cl", "count": 1, "distances_Å": {"Ti–Cl": 2.288}, "Hirshfeld_charge_e": -0.29, "Hirshfeld_spin": 0.01}, {"part": "Cl", "count": 2, "distances_Å": {"Ti–Cl": 2.296}, "Hirshfeld_charge_e": -0.32, "Hirshfeld_spin": 0.03}], "angles_degrees": {"C–Ti–Cl": [102, 107], "Cl–Ti–Cl": [107, 116]}, "zero_point_energy_eV": 2.546, "atoms_Å": "Ti 0.000 0.000 0.000; C 1.363 1.636 -2.128; C 2.143 1.973 -3.239; C 2.830 0.977 -3.940; C 2.728 -0.351 -3.516; C 1.944 -0.676 -2.402; C 1.239 0.305 -1.679; H 0.835 2.438 -1.597; H 2.216 3.019 -3.560; H 3.442 1.235 -4.811; H 3.263 -1.140 -4.057; H 1.879 -1.723 -2.088; Cl 0.195 -2.253 0.343; Cl 0.780 1.351 1.685; Cl -2.092 0.766 -0.553"}}], "notes_on_the_results": {"doubts": ["ωB97M-V lies 0.39 eV outside the other functionals' range for e⁻ + TiPhCl3 → TiCl3⁻ + Ph⁺ + e⁻, so the main value is unsure. In smaller compounds of transition metals where it did so, CCSD(T) usually lay towards the others."]}, "run_times": ["ωB97X-D3(BJ) relaxations of a neutral species, with its vibrations, and its single points in four functionals and with spin–orbit coupling, and its ions at that structure, its Hartree–Fock orbitals and its dipole in small fields, in PySCF, 2 runs (14 to 15 atoms): 1,401 to 2,173 s each on 8 vCPUs (AMD EPYC).", "search over the ions' shapes, conformers and spins, with the learned potential OrbMol-v2, 4 runs (4 to 15 atoms): 21 to 82 s each on 4 vCPUs (AMD EPYC, Intel Xeon).", "ωB97X-D3(BJ) relaxations of a cation, with its vibrations, and its single points in four functionals and with spin–orbit coupling, in PySCF, 2 runs (14 to 15 atoms): 1,286 to 2,365 s each on 8 vCPUs (AMD EPYC).", "ωB97X-D3(BJ) relaxations of an anion, with its vibrations, and its single points in four functionals and with spin–orbit coupling, in PySCF, 2 runs (14 to 15 atoms): 1,941 to 2,358 s each on 8 vCPUs (AMD EPYC, Intel Xeon).", "ωB97X-D3(BJ) relaxations of a neutral species, with its vibrations, and its single points in four functionals and with spin–orbit coupling, and its ions at that structure, its Hartree–Fock orbitals and its dipole in small fields, in PySCF, 3 runs (1 to 11 atoms): 20 to 1,164 s each on 4 vCPUs (AMD EPYC).", "ωB97X-D3(BJ) relaxations of a cation, with its vibrations, and its single points in four functionals and with spin–orbit coupling, in PySCF, 3 runs (1 to 11 atoms): 14 to 620 s each on 4 vCPUs (AMD EPYC).", "ωB97X-D3(BJ) relaxations of an anion, with its vibrations, and its single points in four functionals and with spin–orbit coupling, in PySCF, 3 runs (1 to 11 atoms): 13 to 838 s each on 4 vCPUs (AMD EPYC, Intel Xeon).", "search over shapes, conformers and spins, with the learned potential OrbMol-v2 (14 atoms): 29 s on 4 vCPUs (AMD EPYC)."]}